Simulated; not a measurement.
{"formula": "NiC4O4N2S·H2O", "space_group": "P2_1", "property": "a calculation that gave no result", "of": {"calculation": "magnetocrystalline anisotropy", "settings": {"functional": "r2SCAN", "self-consistent": false}}, "method": {"name": "magnetocrystalline anisotropy, for the crystal as relaxed in r²SCAN+rVV10", "program": "dft"}, "notes": ["The remaining notes are on the crystal's structure and ground state.", "Without a U, the gap in r²SCAN+rVV10 of a compound with moments on an open d shell can be several times too narrow.", "r²SCAN+rVV10 can choose the wrong magnetic order, or give one to a crystal that really has none."], "structure": {"cell": {"a": 7.037, "b": 7.018, "c": 12.971, "beta": 91.44}, "sites": [["Ni", "2a", 0.2054, 0, 0.3191], ["Ni", "2a", 0.2795, 0.996, 0.8201], ["C", "2a", 0.0917, 0.6901, 0.192], ["C", "2a", 0.1904, 0.824, 0.121], ["C", "2a", 0.2026, 0.6588, 0.9352], ["C", "2a", 0.228, 0.8133, 0.0146], ["C", "2a", 0.4029, 0.9243, 0.5103], ["C", "2a", 0.4195, 0.9302, 0.6191], ["C", "2a", 0.4235, 0.3703, 0.3064], ["C", "2a", 0.451, 0.407, 0.5717], ["O", "2a", -0.0052, 0.5601, 0.152], ["O", "2a", 0.0646, 0.5866, 0.6718], ["O", "2a", 0.1064, 0.7304, 0.2868], ["O", "2a", 0.1745, 0.4916, 0.9601], ["O", "2a", 0.2212, 0.717, 0.8425], ["O", "2a", 0.2806, 0.3913, 0.5481], ["O", "2a", 0.289, 0.2762, 0.3404], ["O", "2a", 0.3585, 0.2721, 0.8295], ["O", "2a", 0.4491, 0.4145, 0.2134], ["O", "2a", 0.4811, 0.9189, 0.3361], ["N", "2a", 0.2259, 0.9624, 0.4771], ["N", "2a", 0.2351, 0.993, 0.1613], ["N", "2a", 0.257, 0.9816, 0.6621], ["N", "2a", 0.3002, 0.9752, 0.9798], ["H", "2a", 0.1276, 0.6221, 0.7379], ["H", "2a", 0.1477, 0.4957, 0.6359], ["H", "2a", 0.2751, 0.3586, 0.8681], ["H", "2a", 0.4024, 0.3366, 0.767], ["S", "2a", 0.0916, 0.0106, 0.5734], ["S", "2a", 0.3179, 0.1317, 0.0719]], "relaxed_in": "r²SCAN+rVV10", "starting_structure": "a measured one from the Crystallography Open Database"}, "ground_state": {"method": "r²SCAN+rVV10", "program": "dft", "energy_above_hull_meV_per_atom": 178, "magnetic_order": "antiferromagnetic"}, "notes_on_the_results": {"notes": ["The anisotropy is not settled, since the spins' response to spin–orbit coupling comes out unstable. An unstable response may be the method's fault, or the calculated collinear order may be no minimum."]}, "run_times": {"this_calculation": ["r²SCAN single point with force-theorem magnetic anisotropy, stopped by an error, 3 runs (60 atoms, 18 k-points, spin-polarised): 4.6 to 6.1 min each on 16 vCPUs (AMD EPYC), summing to 16 min."]}}